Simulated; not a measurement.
{"material": "amorphous Si₆₉P₂₁Sr₁₀ oxide", "nominal_atomic_percent": {"O": 66.72, "P": 6.99, "Si": 22.96, "Sr": 3.33}, "how_its_cells_were_made": "The learned potential PET-MAD-S 1.6 cooled 6 melts of about 101 atoms (starting temperature 4000 to 4500 K) at 88 to 98 K/ps, with its pressure corrected to DFT's, to 45% of their starting temperature, and then to 300 K in a few ps. VASP, in r²SCAN+rVV10 without spin, then relaxed each glass's atoms and volume at 0 K. Springs kept the hot anions from pairing. So fast a quench leaves more disorder than a real glass has, and the composition may really crystallise or unmix.", "cell": "Number 6 of 6. One cell's values scatter about the glass's.", "atoms_in_the_cell": {"O": 66, "P": 6, "Si": 24, "Sr": 3}, "structure": {"method": "A learned potential's quench, last relaxed in r²SCAN+rVV10 by our DFT code.", "cubic_cell_side_angstrom": 11.462, "positions_angstrom": {"O": [[2.64, 1.0, 4.45], [3.16, 10.6, 2.48], [6.12, 9.36, 0.75], [11.32, 3.25, 7.78], [6.41, 10.26, 5.92], [10.66, 1.6, 5.83], [11.29, 0.47, 11.36], [8.78, 9.98, 7.03], [6.76, 1.29, 1.48], [9.31, 5.31, 2.03], [9.37, 1.6, 0.85], [6.98, 0.17, 8.1], [0.48, 6.98, 3.87], [6.6, 2.92, 3.51], [3.85, 10.23, 4.94], [1.63, 4.91, 10.02], [2.41, 7.07, 10.83], [1.03, 9.24, 5.05], [6.81, 8.75, 9.7], [6.7, 9.86, 3.29], [8.05, 7.55, 7.69], [1.22, 1.02, 7.43], [9.25, 4.63, 8.78], [4.68, 6.46, 0.41], [4.33, 5.56, 6.3], [5.72, 1.93, 9.59], [7.7, 0.49, 10.63], [4.03, 3.08, 5.37], [8.32, 10.63, 1.38], [2.61, 3.98, 0.86], [7.98, 7.95, 2.04], [3.61, 1.22, 8.09], [10.2, 7.81, 6.2], [5.55, 7.03, 8.14], [7.45, 5.38, 4.0], [3.21, 6.21, 8.61], [1.43, 3.0, 5.66], [1.99, 0.38, 9.75], [2.83, 7.89, 4.04], [5.0, 0.76, 3.43], [3.26, 8.33, 1.28], [4.67, 3.59, 7.9], [0.11, 10.01, 9.5], [4.31, 8.56, 10.5], [3.53, 8.02, 6.62], [0.82, 6.97, 8.85], [4.65, 2.91, 1.88], [0.79, 2.61, 10.82], [2.58, 10.41, 7.71], [10.02, 5.78, 11.06], [7.92, 8.33, 5.14], [1.7, 10.15, 0.24], [8.28, 4.31, 11.4], [8.73, 3.22, 5.0], [7.47, 6.27, 9.87], [2.58, 3.37, 3.25], [8.12, 0.73, 5.74], [10.66, 3.58, 0.78], [9.93, 2.36, 9.92], [5.34, 8.13, 4.75], [1.1, 8.97, 2.55], [5.38, 10.89, 10.1], [6.42, 3.9, 5.97], [8.85, 2.42, 7.54], [2.55, 1.52, 1.47], [3.35, 2.97, 10.06]], "P": [[3.06, 2.84, 1.84], [1.26, 8.24, 3.96], [2.35, 0.29, 8.25], [1.95, 6.31, 9.5], [3.74, 7.54, 0.07], [9.66, 4.7, 0.73]], "Si": [[4.33, 2.42, 8.94], [9.88, 3.14, 8.54], [8.09, 0.65, 0.75], [5.71, 9.43, 10.67], [2.05, 3.53, 10.82], [6.49, 0.51, 9.59], [5.78, 1.9, 2.59], [8.81, 8.41, 6.54], [0.44, 2.22, 6.67], [2.25, 9.62, 1.61], [8.72, 5.31, 10.11], [10.72, 2.01, 11.33], [2.66, 2.59, 4.69], [3.66, 11.37, 3.8], [3.82, 8.62, 5.11], [7.58, 11.04, 6.74], [6.59, 9.17, 4.73], [9.08, 2.0, 5.99], [7.31, 3.93, 4.59], [6.96, 7.41, 8.82], [0.79, 10.92, 10.56], [7.36, 9.4, 1.85], [4.17, 6.74, 7.38], [4.87, 4.02, 6.37]], "Sr": [[6.74, 5.9, 1.77], [0.53, 8.97, 7.44], [9.54, 6.85, 3.89]]}}, "density": {"method": "The volume that VASP's r²SCAN+rVV10 gave after the learned potential's quench.", "known_error": "It was 4% from the measured density (root mean square) in 45 oxide glasses and dense films.", "g_per_cm3": 2.4}, "thermal_conductivity": {"method": "Calculated by the harmonic theory of Allen and Feldman, in r²SCAN+rVV10 without spin, by our plane-wave PAW DFT code. That relaxed the cell's atoms again at its volume, to 0.003 eV/Å, and found its force constants by perturbation theory, at 500 eV and Γ. They were interpolated to 4×4×4 wavevectors, with the long-ranged forces of the Born charges. A mode's diffusivity sums its couplings to the others by the heat flux, and we gave that sum's delta function a Gaussian's standard deviation of 1.5 meV, which is four spacings of the lower half of the modes. The modes have Bose–Einstein statistics, and the structure is frozen at every temperature. Anharmonicity, the long free paths of sound waves, any electrons' heat and a film's interfaces are left out.", "known_error": "It usually reads low, and it failed its check on films. For about 55 bulk oxide glasses at room temperature, it gave a median 0.8 of the measured value, and 0.65 to 1.1 for eight in ten. About a quarter of those were measured as diffusivities, which we multiplied by our own heat capacities. For 19 oxide and nitride films the median was 0.8 too, but that range was 0.5 to 1.6, and it predicted the changes between one laboratory's films no better than assuming none. In–Zn and In–Ga–Zn oxides read 0.45 to 0.75, and no oxide of Hf or Zr could be checked. Other temperatures are nearly unchecked, and the cold values can be much lower still, as Si₃N₄'s was at 100 K.", "at_300_k_w_per_m_k": 0.78, "along_x_y_and_z_at_300_k_w_per_m_k": [0.668, 0.73, 0.944], "by_temperature_w_per_m_k": {"100 K": 0.417, "150 K": 0.557, "200 K": 0.655, "250 K": 0.727, "300 K": 0.78, "400 K": 0.855, "500 K": 0.903, "600 K": 0.934}}, "dielectric_response": {"method": "Perturbation theory in r²SCAN+rVV10 by our DFT code, on a shifted 2×2×2 mesh, with the ions' part from the harmonic modes at Γ. One soft mode can dominate that part in a cell.", "known_error": "These weren't themselves checked against measurements. In 356 oxide cells both constants were a median 2% above those of a method in VASP, whose static constant erred by about 25% against measured oxides. That one was 1.6 to 1.8 times too high for five of nine films with much La or Zr, and only 0.4 to 0.6 of the four highest measured constants, those of Nb₂O₅, SrTa₂O₆, LaLuO₃ and a bismuth borate.", "electronic_dielectric_constant": 2.19, "static_dielectric_constant": 4.44, "mean_born_charges_e": {"O": -1.59, "P": 3.33, "Si": 3.24, "Sr": 2.43}}, "run_times": ["r²SCAN+rVV10 relaxation, perturbation theory with a field and Allen–Feldman sums in our DFT code (99 atoms): 487 s on 16 vCPUs (AMD EPYC)."]}